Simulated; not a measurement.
{"series": "Guests put into the same voids of amorphous Ta₅₀C₂₅N₂₅, in which only the guest changes", "guest": "Na", "host": "amorphous Ta₅₀C₂₅N₂₅", "what": "One extra Na atom, put in turn into each cell's roomiest void and the roomiest that lies 4.5 Å or more from that, and the lowest way that was found out of the place in which it comes to rest. That can be the site of a host atom, which it has pushed away. These are single hops, often uphill or with neighbours moving too, and not a path across the film.", "method": "Plane-wave PAW DFT in our DFT code, in neutral cells at the host's own lattice, with a Gaussian smearing of 0.1 eV and no vibrational terms. r²SCAN relaxed the atoms to about 0.025 eV/Å, and ran climbing-image elastic bands to 0.06, at the one k-point (¼, ¼, ¼) and without the program's default test that a top has only one unstable direction. Its energies are single points with a search for lower electronic states, on a shifted 2×2×2 mesh, with a smooth cutoff centred on 510 eV, and are extrapolated to no smearing. PBEsol and RPBE have the same structures, scaled to the host's volume in that functional, with no relaxation or search of their own, so a very low barrier can come out negative. They start from r²SCAN's state, or for a foreign guest from V to Ni afresh, with a moment on it.", "search": "The learned potential PET-MAD-S 1.6 let the guest fall, up to six times, to any lower state that it found within 2 Å or behind a barrier under 0.3 eV. It then pulled it in up to 16 directions until it rested in a well 2 Å or more away, and relaxed up to six of those paths. r²SCAN ran up to four of the lowest. From r²SCAN's start, another learned potential then made bands to up to 32 points around the guest, and r²SCAN ran up to three of the lowest. Where r²SCAN met a lower start, both searches proposed again from there, for up to six rounds in all. r²SCAN's lowest band from the last start that moves the guest 1.8 Å or more is given, with any that ends in a well preferred.", "definitions": "The solution energy is the cell's with the guest, less the host's and that of an atom of the guest's element. Where the host relaxed to a lower state once the guest was taken out, that state is the reference (host_settled_by_eV). The barrier is the path's top over its start, and the top over the element is the sum of those two. Any settling of the glass along the path counts in its top and end. An element's reference is its crystal, relaxed in each functional: body-centred cubic Na. A rate is (kT/h) exp(−barrier/kT), with that prefactor assumed, for a guest that is already at the start. It ignores the hop back, and so is no rate of diffusion. Neighbours lie within 0.45 Å of the sum of the two covalent radii. Charges and volumes are Bader's, and are null where the program warned of unstable basins at or beside the guest, and for Be, whose charges proved erratic. Moments are Hirshfeld's, and in a host that is otherwise no magnet a small one on the cell alone may be an artefact. atoms_near lists those within 3.6 Å of the guest, by their x, y and z from it in Å. band is at the one k-point, and gives each image's distance of the guest from its start in Å, and its energy in eV. Of the other bands, an unfinished one was usually stopped as too high, so its top is no saddle, and one to no well ends under 0.05 eV below its top. band's_warnings are the program's own codes. estimated_change_at_a_relaxed_volume_eV comes from the pressures and the bulk modulus, and isn't included in any value.", "lab_check": "This missed its check. It rests on three loose measurements of Cu's activation energy, with a mark of 25% on average. The last probably includes the energy of solution, and our mean top over the element is 58% under it. We found no value that we could use for amorphous Ta–N, Ta–Si–N, Ti–Si–N, W–N or a carbide. In 32 scored cases in metallic glasses the same barrier was on average 53% off, and too low in all. So these single hops' barriers and rates shouldn't be taken for those of long-range diffusion. No solution energy was checked.", "known_errors": "Sites differ, so in nitrides and carbides a case's mean solution energy has a standard error of about 0.24 eV (34% of its typical size), and its mean barrier one of 0.23 eV (18%). In other hosts those are 0.16 eV (26%) and 0.18 eV (16%). A missed path leaves a barrier too high, and a missed site leaves a solution energy too high and usually its barrier too low. A settling of the glass that no run exposed counts as binding, and leaves a solution energy too low. The later rounds of the search lowered the first round's top by over 0.1 eV in 161 of 791 voids. In 5% of hops the motion across the top is chiefly the host's, so the barrier of the guest's own step may differ. In 15 cases, a search twice as hard from another seed moved 90 solution energies by a mean of 0.24 eV (31% of their mean size): 22 down and 14 up by over 0.1 eV, and at worst by 2.0. It moved 88 barriers by a mean of 0.29 eV (22% of their mean size): 22 down and 24 up by over 0.1 eV, and at worst by 2.5. It moved those 15 cases' mean barriers by a mean of 0.16 eV (12% of their mean size). Going from the one k-point to the mesh moved 1309 barriers of voids and vacancies by a mean of 0.05 eV (5% of their mean size), and a 3×3×3 mesh then moved 16 voids' barriers by a mean of 0.02 eV (1% of their mean size). VASP's r²SCAN, on the same structures, differed from 23 barriers by a mean of 0.005 eV (0.5% of their mean size). The test of a top's order left 13 voids' barriers unchanged, 12 of them in metallic glasses. Three more, in trial cells of nitrides, gave no comparison, as the repeat found a lower start. No larger cell was tried.", "the_host": {"cells": "3 periodic cells with no surface, chosen from four or five for a low energy and no strong Bragg peak, though so small a cell can be partly ordered or demixed. Learned potentials quenched them from the melt (NEP89, under 1 GPa, at about 800 K/ps; PET-MAD-S 1.6 at about 400 K/ps), with springs to keep hot anions from pairing. The learned PET-MAD-S 1.6 annealed each briefly and kept whichever of 370 or more local disturbances, swaps of unlike atoms among them, lowered it, and r²SCAN relaxed it to about zero stress. Such a glass can still settle further, and a deposited film can be more porous, less pure or crystalline.", "atoms_in_a_cell": {"C": 28, "N": 28, "Ta": 56}, "in_r²SCAN_without_spin": {"density_g_cm3": 13.26, "one_cell's_rough_bulk_modulus_GPa": 240, "states_at_the_Fermi_level_per_eV_and_atom": 0.29, "mean_Bader_charges_e": {"C": -1.75, "N": -1.7, "Ta": 1.73}}}, "over_the_voids": {"solution_energy_eV": {"count": 6, "mean": {"PBEsol": 1.3, "RPBE": 1.56}, "r²SCAN's_standard_error": 0.2, "methods'_agreement_beyond_0.05_eV": {"on_each_member's_sign": {"agree": 6, "disagree": 0}, "on_each_pair's_order": {"agree": 14, "disagree": 0, "too_close_to_tell": 1}}}, "barrier_eV": {"count": 6, "mean": {"r²SCAN": 1.8, "PBEsol": 1.79}, "r²SCAN's_range": [1.07, 2.77], "r²SCAN's_standard_error": 0.27, "methods'_agreement_beyond_0.05_eV": {"on_each_member's_sign": {"agree": 6, "disagree": 0}, "on_each_pair's_order": {"agree": 14, "disagree": 1}}}, "top_over_the_element_eV": {"count": 6, "mean": {"r²SCAN": 3.08, "PBEsol": 3.09, "RPBE": 3.14}, "r²SCAN's_standard_error": 0.27, "methods'_agreement_beyond_0.05_eV": {"on_each_member's_sign": {"agree": 6, "disagree": 0}, "on_each_pair's_order": {"agree": 12, "disagree": 1, "too_close_to_tell": 2}}}}, "voids": [{"cell": 1, "doubts": ["Some of these results are doubtful; see the notes after them."], "solution_energy_eV": {"r²SCAN": 1.21, "PBEsol": 1.16, "RPBE": 1.5}, "barrier_eV": {"r²SCAN": 1.07, "PBEsol": 1.07, "RPBE": 0.95}, "top_over_the_element_eV": {"r²SCAN": 2.28, "RPBE": 2.45}, "end_over_start_eV": {"r²SCAN": 1.2, "PBEsol": 0.99, "RPBE": 1.06}, "log10_of_the_hop's_rate_per_s": {"100 °C": {"r²SCAN": -1.6, "PBEsol": -1.5, "RPBE": 0.0, "spread": 1.6}, "400 °C": {"r²SCAN": 5.1, "PBEsol": 5.2, "RPBE": 6.0, "spread": 0.9}}, "in_r²SCAN": {"start's_distance_from_the_void_Å": 0.1, "at_the_start": {"neighbours": {"C": {"count": 2, "shortest_Å": 2.23, "mean_Å": 2.39}, "N": {"count": 3, "shortest_Å": 2.24, "mean_Å": 2.35}, "Ta": {"count": 9, "shortest_Å": 2.75, "mean_Å": 2.99}}, "charge_e": 0.78, "volume_Å³": 6.4, "moment_μB": 0.0}, "host_atoms_displaced_over_1_Å_at_the_start": {}, "rise_in_the_cell's_pressure_on_insertion_GPa": 1.38, "estimated_change_at_a_relaxed_volume_eV": {"solution_energy": -0.04, "barrier": -0.01}, "at_the_top": {"neighbours": {"C": {"count": 4, "shortest_Å": 2.16, "mean_Å": 2.44}, "N": {"count": 1, "shortest_Å": 2.6, "mean_Å": 2.6}, "Ta": {"count": 9, "shortest_Å": 2.63, "mean_Å": 3.09}}, "charge_e": 0.76, "volume_Å³": 6.7, "moment_μB": 0.0}, "moving_most_across_the_top": "C, 3.3 Å from the guest", "at_the_end": {"neighbours": {"C": {"count": 4, "shortest_Å": 2.24, "mean_Å": 2.49}, "N": {"count": 2, "shortest_Å": 2.42, "mean_Å": 2.59}, "Ta": {"count": 8, "shortest_Å": 2.56, "mean_Å": 3.04}}, "charge_e": 0.77, "volume_Å³": 6.8, "moment_μB": 0.0}, "jump_Å": 2.3, "neighbours_left_behind": 7, "other_atoms_that_moved_over_1_Å": ["C 2.0", "C 1.3", "Ta 1.2"], "band": [[0.0, 0.0], [0.0, 0.29], [0.6, 0.62], [1.4, 0.96], [1.6, 1.17], [2.1, 1.11], [2.3, 1.03]], "other_bands'_tops_eV": ["3.02 (unfinished)", "6.10 (unfinished)", "6.17 (unfinished)"], "moved_with_spin": false, "rise_in_the_cell's_pressure_from_start_to_top_GPa": 0.24}, "notes_on_the_results": {"doubts": ["The end lies under 0.05 eV below the top, on the band or in the single points, so the guest may fall straight back."]}}, {"cell": 1, "barrier_eV": {"PBEsol": 2.49, "RPBE": 2.16}, "end_over_start_eV": {"PBEsol": 0.4, "RPBE": 0.17}, "log10_of_the_hop's_rate_per_s": {"100 °C": {"r²SCAN": -19.9, "PBEsol": -20.7, "RPBE": -16.3, "spread": 4.4}, "400 °C": {"r²SCAN": -5.0, "PBEsol": -5.5, "RPBE": -3.1, "spread": 2.4}}, "host_settled_by_eV": {"r²SCAN": 0.26}, "in_r²SCAN": {"start's_distance_from_the_void_Å": 0.6, "at_the_start": {"neighbours": {"C": {"count": 1, "shortest_Å": 2.2, "mean_Å": 2.2}, "N": {"count": 4, "shortest_Å": 2.13, "mean_Å": 2.34}, "Ta": {"count": 11, "shortest_Å": 2.84, "mean_Å": 3.07}}, "charge_e": 0.79, "volume_Å³": 6.2, "moment_μB": 0.0}, "host_atoms_displaced_over_1_Å_at_the_start": {"C": 1, "N": 1, "Ta": 1}, "rise_in_the_cell's_pressure_on_insertion_GPa": 0.95, "estimated_change_at_a_relaxed_volume_eV": {"solution_energy": 0.05, "barrier": -0.02}, "at_the_top": {"neighbours": {"C": {"count": 1, "shortest_Å": 2.37, "mean_Å": 2.37}, "N": {"count": 3, "shortest_Å": 2.16, "mean_Å": 2.35}, "Ta": {"count": 11, "shortest_Å": 2.57, "mean_Å": 3.3}}, "charge_e": 0.79, "volume_Å³": 6.9, "moment_μB": 0.0}, "moving_most_across_the_top": "the guest", "at_the_end": {"neighbours": {"C": {"count": 2, "shortest_Å": 2.45, "mean_Å": 2.56}, "N": {"count": 3, "shortest_Å": 2.22, "mean_Å": 2.29}, "Ta": {"count": 11, "shortest_Å": 2.98, "mean_Å": 3.31}}, "charge_e": 0.82, "volume_Å³": 7.1, "moment_μB": 0.0}, "jump_Å": 2.82, "neighbours_left_behind": 9, "other_atoms_that_moved_over_1_Å": ["Ta 3.2", "C 1.6", "Ta 1.2"], "band": [[0.0, 0.0], [0.1, 0.26], [0.3, 1.37], [0.6, 1.79], [1.6, 2.18], [2.3, 2.42], [2.5, 2.18], [2.6, 1.6], [2.8, 0.78], [2.9, 0.43], [2.8, 0.37]], "other_bands'_tops_eV": ["2.76", "2.85 (to no well)", "3.51 (unfinished)", "3.93 (unfinished)", "4.08 (unfinished)", "5.41 (unfinished)"], "moved_with_spin": false, "rise_in_the_cell's_pressure_from_start_to_top_GPa": 2.48}}, {"cell": 2, "log10_of_the_hop's_rate_per_s": {"100 °C": {"r²SCAN": -8.6, "PBEsol": -10.3, "RPBE": -6.4, "spread": 3.9}, "400 °C": {"r²SCAN": 1.2, "PBEsol": 0.3, "RPBE": 2.5, "spread": 2.2}}, "in_r²SCAN": {"start's_distance_from_the_void_Å": 0.6, "at_the_start": {"neighbours": {"C": {"count": 3, "shortest_Å": 2.35, "mean_Å": 2.4}, "N": {"count": 2, "shortest_Å": 2.19, "mean_Å": 2.28}, "Ta": {"count": 12, "shortest_Å": 2.67, "mean_Å": 3.16}}, "charge_e": 0.77, "volume_Å³": 6.3, "moment_μB": 0.0}, "host_atoms_displaced_over_1_Å_at_the_start": {"N": 1}, "rise_in_the_cell's_pressure_on_insertion_GPa": 2.4, "estimated_change_at_a_relaxed_volume_eV": {"solution_energy": -0.01, "barrier": -0.12}, "at_the_top": {"neighbours": {"C": {"count": 2, "shortest_Å": 2.32, "mean_Å": 2.35}, "N": {"count": 1, "shortest_Å": 2.24, "mean_Å": 2.24}, "Ta": {"count": 8, "shortest_Å": 2.49, "mean_Å": 3.16}}, "charge_e": 0.78, "volume_Å³": 7.3, "moment_μB": 0.0}, "moving_most_across_the_top": "the guest", "at_the_end": {"neighbours": {"C": {"count": 3, "shortest_Å": 2.53, "mean_Å": 2.68}, "N": {"count": 2, "shortest_Å": 2.33, "mean_Å": 2.34}, "Ta": {"count": 9, "shortest_Å": 2.5, "mean_Å": 3.04}}, "charge_e": 0.77, "volume_Å³": 6.9, "moment_μB": 0.0}, "jump_Å": 2.61, "neighbours_left_behind": 10, "other_atoms_that_moved_over_1_Å": ["Ta 1.3"], "band": [[0.0, 0.0], [0.1, 0.13], [0.2, 0.31], [0.5, 0.5], [1.1, 1.21], [1.8, 1.59], [2.6, 1.32]], "other_bands'_tops_eV": ["1.59", "3.14 (unfinished)", "5.03 (unfinished)"], "moved_with_spin": false, "rise_in_the_cell's_pressure_from_start_to_top_GPa": 1.58}}, {"cell": 2, "solution_energy_eV": {"PBEsol": 2.11, "RPBE": 2.26}, "barrier_eV": {"PBEsol": 1.87, "RPBE": 1.57}, "top_over_the_element_eV": {"PBEsol": 3.97, "RPBE": 3.83}, "end_over_start_eV": {"PBEsol": 1.19, "RPBE": 1.01}, "log10_of_the_hop's_rate_per_s": {"100 °C": {"r²SCAN": -10.7, "PBEsol": -12.3, "RPBE": -8.3, "spread": 4.0}, "400 °C": {"r²SCAN": 0.1, "PBEsol": -0.8, "RPBE": 1.4, "spread": 2.2}}, "in_r²SCAN": {"start's_distance_from_the_void_Å": 0.2, "at_the_start": {"neighbours": {"C": {"count": 2, "shortest_Å": 2.51, "mean_Å": 2.62}, "N": {"count": 3, "shortest_Å": 2.19, "mean_Å": 2.43}, "Ta": {"count": 10, "shortest_Å": 2.58, "mean_Å": 3.04}}, "charge_e": 0.75, "volume_Å³": 6.5, "moment_μB": 0.0}, "host_atoms_displaced_over_1_Å_at_the_start": {}, "rise_in_the_cell's_pressure_on_insertion_GPa": 1.84, "estimated_change_at_a_relaxed_volume_eV": {"solution_energy": 0.01, "barrier": -0.08}, "at_the_top": {"neighbours": {"C": {"count": 3, "shortest_Å": 2.39, "mean_Å": 2.52}, "N": {"count": 2, "shortest_Å": 2.05, "mean_Å": 2.32}, "Ta": {"count": 11, "shortest_Å": 2.5, "mean_Å": 3.23}}, "charge_e": 0.76, "volume_Å³": 6.7, "moment_μB": 0.0}, "moving_most_across_the_top": "the guest", "at_the_end": {"neighbours": {"C": {"count": 3, "shortest_Å": 2.2, "mean_Å": 2.41}, "N": {"count": 2, "shortest_Å": 2.12, "mean_Å": 2.28}, "Ta": {"count": 10, "shortest_Å": 2.51, "mean_Å": 3.1}}, "charge_e": 0.77, "volume_Å³": 6.3, "moment_μB": 0.0}, "jump_Å": 2.27, "neighbours_left_behind": 8, "other_atoms_that_moved_over_1_Å": ["Ta 1.3"], "band": [[0.0, 0.0], [0.2, 0.3], [0.6, 1.22], [1.2, 1.68], [1.6, 1.54], [2.0, 1.26], [2.3, 1.12]], "other_bands'_tops_eV": ["3.97 (unfinished)", "4.63 (unfinished)", "5.45 (unfinished)"], "moved_with_spin": false, "rise_in_the_cell's_pressure_from_start_to_top_GPa": 1.51}}, {"cell": 3, "doubts": ["Some of these results are doubtful; see the notes after them."], "end_over_start_eV": {"PBEsol": -0.17, "RPBE": -0.3}, "log10_of_the_hop's_rate_per_s": {"100 °C": {"r²SCAN": -3.5, "PBEsol": 1.3, "RPBE": -0.6, "spread": 4.8}, "400 °C": {"r²SCAN": 4.1, "PBEsol": 6.7, "RPBE": 5.7, "spread": 2.6}}, "host_settled_by_eV": {"r²SCAN": 0.38}, "in_r²SCAN": {"start's_distance_from_the_void_Å": 0.2, "at_the_start": {"neighbours": {"C": {"count": 3, "shortest_Å": 2.35, "mean_Å": 2.38}, "N": {"count": 1, "shortest_Å": 2.22, "mean_Å": 2.22}, "Ta": {"count": 11, "shortest_Å": 2.69, "mean_Å": 3.04}}, "charge_e": 0.75, "volume_Å³": 6.2, "moment_μB": 0.0}, "host_atoms_displaced_over_1_Å_at_the_start": {"N": 1}, "rise_in_the_cell's_pressure_on_insertion_GPa": 1.68, "estimated_change_at_a_relaxed_volume_eV": {"solution_energy": -0.04, "barrier": 0.02}, "at_the_top": {"neighbours": {"C": {"count": 1, "shortest_Å": 2.58, "mean_Å": 2.58}, "N": {"count": 4, "shortest_Å": 2.35, "mean_Å": 2.53}, "Ta": {"count": 10, "shortest_Å": 2.9, "mean_Å": 3.27}}, "charge_e": 0.81, "volume_Å³": 7.6, "moment_μB": 0.0}, "moving_most_across_the_top": "N, 2.3 Å from the guest", "at_the_end": {"neighbours": {"C": {"count": 1, "shortest_Å": 2.64, "mean_Å": 2.64}, "N": {"count": 3, "shortest_Å": 2.34, "mean_Å": 2.47}, "Ta": {"count": 11, "shortest_Å": 3.13, "mean_Å": 3.49}}, "charge_e": 0.85, "volume_Å³": 8.6, "moment_μB": 0.0}, "jump_Å": 2.63, "neighbours_left_behind": 10, "other_atoms_that_moved_over_1_Å": ["Ta 3.2", "C 1.3", "Ta 1.1", "Ta 1.1"], "band": [[0.0, 0.0], [0.2, 0.52], [0.7, 0.64], [1.5, 0.77], [1.9, 0.4], [1.9, 0.68], [2.0, 1.1], [2.4, 0.54], [2.7, 0.38], [2.6, -0.1], [2.6, -0.02]], "band's_warnings": ["neb_end_point"], "other_bands'_tops_eV": ["1.91", "1.91", "1.91", "5.47 (unfinished)"], "moved_with_spin": false, "rise_in_the_cell's_pressure_from_start_to_top_GPa": -0.31}, "notes_on_the_results": {"doubts": ["The host settled by 0.4 eV around this guest, so its cell is no longer quite the one that other guests met."]}}, {"cell": 3, "doubts": ["Some of these results are doubtful; see the notes after them."], "solution_energy_eV": {"r²SCAN": 0.89, "PBEsol": 0.83, "RPBE": 1.18}, "barrier_eV": {"r²SCAN": 2.77, "PBEsol": 2.72, "RPBE": 2.42}, "top_over_the_element_eV": {"r²SCAN": 3.66, "PBEsol": 3.55, "RPBE": 3.59}, "end_over_start_eV": {"r²SCAN": 2.0, "PBEsol": 2.12, "RPBE": 1.78}, "log10_of_the_hop's_rate_per_s": {"100 °C": {"r²SCAN": -24.6, "PBEsol": -23.8, "RPBE": -19.8, "spread": 4.8}, "400 °C": {"r²SCAN": -7.6, "PBEsol": -7.2, "RPBE": -5.0, "spread": 2.6}}, "in_r²SCAN": {"start's_distance_from_the_void_Å": 0.4, "at_the_start": {"neighbours": {"C": {"count": 2, "shortest_Å": 2.52, "mean_Å": 2.54}, "N": {"count": 5, "shortest_Å": 2.25, "mean_Å": 2.42}, "Ta": {"count": 9, "shortest_Å": 2.7, "mean_Å": 3.0}}, "charge_e": 0.8, "volume_Å³": 6.3, "moment_μB": 0.0}, "host_atoms_displaced_over_1_Å_at_the_start": {}, "rise_in_the_cell's_pressure_on_insertion_GPa": 0.86, "estimated_change_at_a_relaxed_volume_eV": {"solution_energy": -0.02, "barrier": -0.12}, "at_the_top": {"neighbours": {"C": {"count": 2, "shortest_Å": 2.68, "mean_Å": 2.73}, "N": {"count": 4, "shortest_Å": 2.23, "mean_Å": 2.34}, "Ta": {"count": 12, "shortest_Å": 2.75, "mean_Å": 3.2}}, "charge_e": 0.79, "volume_Å³": 6.6, "moment_μB": 0.0}, "moving_most_across_the_top": "N, 2.4 Å from the guest", "at_the_end": {"neighbours": {"C": {"count": 1, "shortest_Å": 2.35, "mean_Å": 2.35}, "N": {"count": 3, "shortest_Å": 2.28, "mean_Å": 2.37}, "Ta": {"count": 8, "shortest_Å": 2.47, "mean_Å": 2.88}}, "charge_e": 0.74, "volume_Å³": 6.4, "moment_μB": 0.0}, "jump_Å": 3.41, "neighbours_left_behind": 12, "other_atoms_that_moved_over_1_Å": ["N 2.6"], "band": [[0.0, 0.0], [0.1, 0.42], [0.2, 0.14], [0.3, 0.31], [0.6, 1.26], [0.6, 2.76], [0.7, 1.69], [1.3, 1.71], [2.3, 2.16], [2.8, 2.37], [3.4, 1.96]], "band's_warnings": ["neb_end_point"], "other_bands'_tops_eV": ["3.16 (unfinished)", "3.25 (unfinished)", "3.48 (unfinished)", "3.50 (unfinished)"], "moved_with_spin": false, "rise_in_the_cell's_pressure_from_start_to_top_GPa": 1.75}, "notes_on_the_results": {"doubts": ["The motion across the top is chiefly that of other atoms, so the barrier of the hopping atom's own step may differ."]}}], "run_times": ["a search for paths on the learned potential PET-MAD-S 1.6 (113 atoms): 3,247 s on 16 vCPUs (AMD EPYC).", "r²SCAN relaxations and elastic bands in our DFT code, for a guest in a void, 14 runs (113 atoms): 30 to 229 s each on one H100.", "searches for saddles and their ends with a learned potential, and not DFT, 6 runs (113 atoms): 17 to 96 s each on one shared H100.", "searches for lower electronic states, and single points in r²SCAN, PBEsol and RPBE, in our DFT code, 9 runs (112 to 113 atoms): 43 to 149 s each on one H100.", "a search for paths on the learned potential PET-MAD-S 1.6, 2 runs (113 atoms): 1,280 to 1,506 s each on 4 vCPUs (Intel Xeon).", "r²SCAN relaxation of an element's crystal in our DFT code (1 atoms): 8 s on 8 vCPUs (AMD EPYC).", "PBEsol relaxation of an element's crystal in our DFT code (1 atoms): 6 s on 8 vCPUs (AMD EPYC).", "RPBE relaxation of an element's crystal in our DFT code (1 atoms): 7 s on 8 vCPUs (AMD EPYC).", "searches for lower electronic states, and single points in r²SCAN, PBEsol and RPBE, in our DFT code, 2 runs (112 atoms): 37 to 47 s each on one H200."]}